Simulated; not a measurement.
{"formula": "Mg12PdIn3", "space_group": "P4/mmm", "property": "relaxed structure and formation energy", "method": {"name": "r²SCAN", "program": "dft", "known_error": "On alloys and other crystals with few anions or none in our tests, it missed measured formation enthalpies by 0.05 eV per atom and volumes by 1.5% on average. Its competing phases and elements may have used any of our builds. Put on one zero, their energies agreed within 0.13 meV per atom in nine of ten, but about one magnetic run in fifty ended in another state."}, "notes": ["A learned potential took the relaxation's first steps, and DFT finished it. No distortion of lower symmetry was looked for, except any that an order of spins or orbitals brings, so the crystal may be unstable against one.", "The hull is built from a list of measured and predicted phases of these elements, in the same method. Most of those were relaxed by a learned potential and then loosely by DFT, which in a few left the potential's cell as it was.", "In our tests the cohesive energies of 22 transition metals missed by 0.4 eV per atom on average, and a compound carries its elements' errors in proportion.", "The states at the Fermi level are averaged over about 0.1 eV.", "A label such as Mg1 counts that element's sites, in the structure's order.", "The formation energy is relative to hcp Mg, fcc Pd (ferromagnetic in r²SCAN, unlike the real metal; the moments lower that metal by about 10 meV per Pd atom) and tetragonal In.", "Our list of phases has no other structure of this formula, so none was compared."], "values": {"formation_energy_eV_per_atom": -0.161, "energy_above_hull_meV_per_atom": 29, "cohesive_energy_eV_per_atom": 2.15, "band_gap_eV": 0.0, "states_at_fermi_level_per_eV_per_atom": 0.38, "unenhanced_sommerfeld_coefficient_mJ_per_K2_per_mol_of_atoms": 0.89, "density_g_per_cm3": 3.64, "volume_Å3_per_atom": 21.15, "magnetic_order": "none", "dimensions_of_bonding": 3, "is_polar": false, "nearest_neighbours_Å": {"Mg–Mg": 2.92, "Mg–Pd": 2.92, "Mg–In": 3.13}, "neighbours": {"Mg1": "8 Mg at 2.92 Å and 4 Pd at 3.13 Å [cuboctahedron]", "Mg2, Mg3 and Mg5": "4 In at 3.13 to 3.16 Å and 8 Mg at 3.13 to 3.16 Å [cuboctahedron]", "Mg4": "8 Mg (2 at 2.92, 4 at 3.13 and 2 at 3.15 Å), 2 Pd at 2.92 Å and 2 In at 3.16 Å [cuboctahedron]", "Pd": "12 Mg (8 at 2.92 and 4 at 3.13 Å) [cuboctahedron]", "In1 and In2": "12 Mg at 3.13 to 3.16 Å [cuboctahedron]"}, "lowest_mixture_of_other_formulas": [{"formula": "Mg3In", "space_group": "Pm-3m", "share_of_atoms": 0.654, "formation_energy_eV_per_atom": -0.111, "structure_is_from": "the Materials Project"}, {"formula": "Mg26Pd7", "space_group": "Fm-3", "share_of_atoms": 0.238, "formation_energy_eV_per_atom": -0.366, "structure_is_by_analogy": true}, {"formula": "Mg6PdIn2", "space_group": "P-62m", "share_of_atoms": 0.108, "formation_energy_eV_per_atom": -0.283, "structure_is_from": "OQMD"}], "energy_above_that_mixture_meV_per_atom": 29}, "structure": {"cell": {"a": 4.423, "c": 17.302}, "sites": [["Mg", "1a", 0, 0, 0], ["Mg", "1b", 0, 0, 0.5], ["Mg", "2g", 0, 0, 0.2398], ["Mg", "4i", 0, 0.5, 0.1102], ["Mg", "4i", 0, 0.5, 0.3698], ["Pd", "1c", 0.5, 0.5, 0], ["In", "1d", 0.5, 0.5, 0.5], ["In", "2h", 0.5, 0.5, 0.2404]], "relaxed_in": "r²SCAN", "before_relaxation": {"source": "a calculated one from the Alexandria database", "space_group": "P4/mmm", "cell": {"a": 4.475, "c": 17.28}, "sites": [["Mg", "1a", 0, 0, 0], ["Mg", "1b", 0, 0, 0.5], ["Mg", "2g", 0, 0, 0.239], ["Mg", "4i", 0, 0.5, 0.1086], ["Mg", "4i", 0, 0.5, 0.3697], ["Pd", "1c", 0.5, 0.5, 0], ["In", "1d", 0.5, 0.5, 0.5], ["In", "2h", 0.5, 0.5, 0.2398]]}}, "notes_on_the_results": {"notes": ["The relaxed crystal is itself among the listed phases, one from Alexandria.", "No moments survive from a start with parallel spins."]}, "run_times": {"relaxation_and_ground_state": ["The learned potential PET-MAD, first guess at the structure, which DFT may not use (16 atoms): 12 s on 4 vCPUs (AMD EPYC).", "r²SCAN single point, 4 runs (16 atoms): from 10 s (98 k-points, light settings) to 29 s (256 k-points) on 4 vCPUs (AMD EPYC), summing to 72 s.", "r²SCAN relaxation, 2 runs (16 atoms): 17 s (256 k-points, 4 steps) and 26 s (144 k-points, 12 steps) on 16 vCPUs (AMD EPYC).", "r²SCAN single point with band energies (16 atoms, 243 k-points, bands at 100 k-points): 15 s on 16 vCPUs (AMD EPYC).", "Together these used 21 vCPU-minutes."]}}